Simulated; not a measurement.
{"formula": "AuNb4P2S20", "space_group": "C2/c", "property": "surface energy and work function", "of": {"face": "(1 1 0)", "terminations": ["S, with 3 S at 0.66 Å, Au2P (out of Au2P2) at 1.00 Å, S (out of 3 S) at 1.34 Å and S at 2.00 Å beneath it as cut", "2 S (out of 3 S), with P (out of Au2P2) at 0.34 Å and S at 1.43 Å beneath it as cut"]}, "method": {"name": "r²SCAN+rVV10 on a slab", "program": "dft", "known_error": "In our r²SCAN tests on four faces of Fe and Ni, work functions were 0.25 to 1.0 eV too low, and Fe's mean surface energy matched measurement; other magnets' are untested."}, "notes": ["The slab was started in the crystal's magnetic order, and no other was tried at the face.", "The surface stress is rough: in our test on one face of a metal, it went from 0.8 to 1.9 N/m with the mesh and the thickness.", "Layers, chains or molecules can stay where the learned potential left them, with forces under the limit, so the outer atoms' moves are unsure.", "The cut isn't flat, but goes round some atoms.", "The cut breaks 1.2 P–S (2.02 Å) bonds per nm², for the two new faces together.", "The slab's two sides differ, so its energy and stress are their means, and any pair of numbers is in the order of the terminations.", "The slab is bare and stoichiometric. A learned potential (PET-OMat) chose its cut and starting positions, from which r²SCAN+rVV10 relaxed it, with its middle held. A reconstruction may have been missed, and no other thickness was tried.", "The values leave out spin–orbit coupling."], "caution": "The crystal's structure or ground state is in some doubt; see the notes after the results.", "values": {"mean_surface_energy_J_per_m2": 0.33, "work_function_eV": [5.63, 5.51], "mean_tensile_surface_stress_averaged_over_directions_N_per_m": 0.2, "outer_atoms_move_out_from_slab_middle_A": [{"S": -0.23}, {"S": -0.08}]}, "structure": {"cell": {"a": 24.6, "b": 7.557, "c": 13.016, "beta": 93.06}, "sites": [["Au", "4a", 0, 0, 0], ["Nb", "8f", 0.1401, 0.434, 0.2212], ["Nb", "8f", 0.1409, 0.4415, 0.5055], ["P", "8f", 0.1019, 0.1022, 0.3625], ["S", "8f", 0.0457, 0.0927, 0.8591], ["S", "8f", 0.0683, 0.3553, 0.3572], ["S", "8f", 0.0684, 0.3732, 0.0763], ["S", "8f", 0.0692, 0.3748, 0.6354], ["S", "8f", 0.1456, 0.0949, 0.2347], ["S", "8f", 0.1504, 0.1062, 0.4943], ["S", "8f", 0.157, 0.3356, 0.8634], ["S", "8f", 0.211, 0.3621, 0.0989], ["S", "8f", 0.2121, 0.3798, 0.6419], ["S", "8f", 0.212, 0.4588, 0.3704]], "relaxed_in": "r²SCAN+rVV10", "starting_structure": "a calculated one from the Materials Project", "slab": {"atoms": 108, "thickness_A": 14.4, "surface_cell": {"a": 13.02, "b": 12.87, "gamma": 92.9}}}, "ground_state": {"method": "r²SCAN+rVV10", "program": "dft", "energy_above_hull_meV_per_atom": 0, "magnetic_order": "ferromagnetic", "kind_of_order_is_decided_in_this_method": false}, "notes_on_the_results": {"notes": ["Relaxing forms new S–S bonds of 2.01 Å.", "The remaining notes are on the crystal's structure and ground state.", "The magnetic order is undecided, since a rougher run with opposed spins, which are slight within the atomic spheres, ended near or below parallel spins and wasn't followed up. DFT often gives a metal weak moments that the real one lacks, so this one's may not be real.", "The ground state's Fermi level lies about 0.2 eV below a gap of about 1.3 eV, with 2 holes between them for every 54 atoms."]}, "run_times": {"this_property": ["The learned potential PET-OMat, first guess at the structure, which DFT may not use (54 atoms): 13 s on 4 vCPUs (Intel Xeon).", "The learned potential PET-OMat, screening and relaxations of candidate slabs, 4 runs: from 15 s (at most 96 atoms) to 16 min (at most 188 atoms, 11 faces) on 16 vCPUs (AMD EPYC), summing to 24 min.", "r²SCAN+rVV10 relaxation in a fixed cell (54 atoms, 15 k-points, spin-polarised, cell with vacuum, 6 steps): 2.2 min on 16 vCPUs (AMD EPYC).", "r²SCAN+rVV10 relaxation in a fixed cell (108 atoms, 9 k-points, spin-polarised, cell with vacuum, 10 steps): 7.0 min on 32 vCPUs (AMD EPYC).", "r²SCAN+rVV10 single point, 3 runs (54 atoms, spin-polarised): from 1.8 min (40 k-points, cell with vacuum) to 5.4 min (240 k-points) on 16 vCPUs (AMD EPYC), summing to 12 min.", "r²SCAN+rVV10 single point (108 atoms, 25 k-points, spin-polarised, cell with vacuum): 10 min on 32 vCPUs (Intel Xeon).", "Together these used 19 vCPU-hours.", "These runs were for 2 cuts of its faces together."]}}